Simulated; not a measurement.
{"formula": "Hf2Co2Pt2ZnAl", "space_group": "P-4m2", "property": "relaxed structure and formation energy", "method": {"name": "r²SCAN", "program": "dft", "known_error": "On magnetic metals in our tests, it missed measured formation enthalpies by 0.08 eV per atom and volumes by 2% on average. Its competing phases and elements may have used any of our builds. Put on one zero, their energies agreed within 0.13 meV per atom in nine of ten, but about one magnetic run in fifty ended in another state."}, "notes": ["A learned potential took the relaxation's first steps, and DFT finished it. No distortion of lower symmetry was looked for, except any that an order of spins or orbitals brings, so the crystal may be unstable against one.", "The values with spin–orbit coupling rest on a further run, with no atom moved and the spins started along c. All the others leave it out.", "The hull is built from a list of measured and predicted phases of these elements, in the same method. Most of those were relaxed by a learned potential and then loosely by DFT, which in a few left the potential's cell as it was.", "In our tests the cohesive energies of 22 transition metals missed by 0.4 eV per atom on average, and a compound carries its elements' errors in proportion.", "The states at the Fermi level are averaged over about 0.1 eV.", "A label such as Hf1 counts that element's sites, in the structure's order.", "Our list of phases has no other structure of this formula, so none was compared.", "r²SCAN puts the magnetic metals Cr, Fe and Co too low in energy beside many of their compounds, so one that has been made can seem unstable, most of all where that element is among its competing phases. In our tests, the formation energies of CoSb, Co₂P, Zr₂Co, HfCo₂, FeGe, FeSi and Cr₃Si lay about 0.1 to 0.2 eV per atom above measured ones, but those of Pt's alloys with Cr or Fe (CrPt₃, FePt, FePt₃ and Fe₃Pt) lay about as far below.", "r²SCAN can give a metal moments that are too large, or that the real one lacks, and can choose the wrong order."], "values": {"formation_energy_eV_per_atom": -0.768, "energy_above_hull_meV_per_atom": 19, "cohesive_energy_eV_per_atom": 5.59, "band_gap_eV": 0.0, "states_at_fermi_level_per_eV_per_atom": 0.27, "unenhanced_sommerfeld_coefficient_mJ_per_K2_per_mol_of_atoms": 0.64, "density_g_per_cm3": 13.05, "volume_Å3_per_atom": 15.22, "magnetic_order": "antiferromagnetic", "kind_of_order_is_decided_in_this_method": true, "net_moment_μB_per_formula_unit": 0.0, "formation_energy_with_spin_orbit_eV_per_atom": -0.768, "band_gap_with_spin_orbit_eV": 0.0, "states_at_fermi_level_with_spin_orbit_per_eV_per_atom": 0.27, "dimensions_of_bonding": 3, "is_polar": false, "nearest_neighbours_Å": {"Hf–Pt": 2.68, "Pt–Al": 2.68, "Hf–Co": 2.7, "Co–Zn": 2.71}, "neighbours": {"Hf1": "4 Co at 2.71 Å, 4 Pt at 2.72 Å, 2 Al at 3.12 Å and 4 Zn at 3.12 Å", "Hf2": "4 Pt at 2.68 Å, 4 Co at 2.70 Å, 2 Zn at 3.12 Å and 4 Al at 3.12 Å", "Co": "4 Hf (2 at 2.70 and 2 at 2.71 Å), 2 Al at 2.70 Å, 2 Zn at 2.71 Å and 6 Pt (1 at 3.08, 4 at 3.12 and 1 at 3.16 Å)", "Pt": "4 Hf (2 at 2.68 and 2 at 2.72 Å), 2 Al at 2.68 Å, 2 Zn at 2.72 Å and 6 Co (1 at 3.08, 4 at 3.12 and 1 at 3.16 Å)", "Zn": "4 Co at 2.71 Å, 4 Pt at 2.72 Å and 6 Hf at 3.12 Å", "Al": "4 Pt at 2.68 Å, 4 Co at 2.70 Å and 6 Hf at 3.12 Å"}, "lowest_mixture_of_other_formulas": [{"formula": "HfPtZn", "space_group": "Cmcm", "share_of_atoms": 0.375, "formation_energy_eV_per_atom": -0.908, "structure_is_by_analogy": true}, {"formula": "Co2HfAl", "space_group": "Fm-3m", "share_of_atoms": 0.25, "formation_energy_eV_per_atom": -0.554, "structure_is_from": "the Materials Project"}, {"formula": "Pt2HfAl", "space_group": "P6_3/mmc", "share_of_atoms": 0.25, "formation_energy_eV_per_atom": -1.233, "structure_is_from": "our own calculations"}, {"formula": "Co", "share_of_atoms": 0.125}], "energy_above_that_mixture_meV_per_atom": 19}, "structure": {"cell": {"a": 4.418, "c": 6.239}, "sites": [["Hf", "1a", 0, 0, 0], ["Hf", "1c", 0.5, 0.5, 0.5], ["Co", "2g", 0, 0.5, 0.2505], ["Pt", "2g", 0, 0.5, 0.7444], ["Zn", "1b", 0.5, 0.5, 0], ["Al", "1d", 0, 0, 0.5]], "relaxed_in": "r²SCAN", "before_relaxation": {"source": "a calculated one from the Open Quantum Materials Database", "space_group": "P-4m2", "cell": {"a": 4.418, "c": 6.23}, "sites": [["Hf", "1a", 0, 0, 0], ["Hf", "1c", 0.5, 0.5, 0.5], ["Co", "2g", 0, 0.5, 0.2517], ["Pt", "2g", 0, 0.5, 0.7445], ["Zn", "1b", 0.5, 0.5, 0], ["Al", "1d", 0, 0, 0.5]]}}, "notes_on_the_results": {"notes": ["The formation energy is relative to hcp Hf, ferromagnetic fcc Co (lower in r²SCAN than its usual form), fcc Pt, hcp Zn and fcc Al.", "Its electrons could fill whole bands, but these overlap the next by at least 1.64 eV."]}, "run_times": {"relaxation_and_ground_state": ["The learned potential PET-OMat, first guess at the structure, which DFT may not use (8 atoms): 8 s on 4 vCPUs (Intel Xeon).", "r²SCAN single point, 9 runs: from 10 s (8 atoms, 72 k-points, spin-polarised) to 50 s (16 atoms, 196 k-points, spin-polarised, light settings) on 4 vCPUs (AMD EPYC), summing to 4.0 min.", "r²SCAN single point, 7 runs (spin-polarised): from 19 s (16 atoms, 200 k-points, light settings) to 63 s (16 atoms, 384 k-points) on 16 vCPUs (AMD EPYC), summing to 4.7 min.", "r²SCAN relaxation, 4 runs (spin-polarised): from 15 s (8 atoms, 294 k-points, 4 steps) to 87 s (16 atoms, 360 k-points, 4 steps) on 16 vCPUs (AMD EPYC), summing to 2.8 min.", "r²SCAN single point with band energies (16 atoms, 360 k-points, bands at 184 k-points, spin-polarised): 91 s on 16 vCPUs (AMD EPYC).", "r²SCAN single point with density of states (16 atoms, 5×5×5 k-mesh, 10×10×10 k-mesh for the density of states, spin-polarised): 63 s on 16 vCPUs (AMD EPYC).", "r²SCAN+SOC single point with density of states (16 atoms, 5×5×5 k-mesh, 10×10×10 k-mesh for the density of states): 2.6 min on 16 vCPUs (AMD EPYC).", "Together these used 3.6 vCPU-hours."]}}